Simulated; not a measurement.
{"formula": "Fe2Sb", "space_group": "I4/mmm", "property": "relaxed structure and formation energy", "method": {"name": "r²SCAN", "program": "dft", "known_error": "On magnetic metals in our tests, it missed measured formation enthalpies by 0.08 eV per atom and volumes by 2% on average. Its competing phases and elements may have used any of our builds. Put on one zero, their energies agreed within 0.13 meV per atom in nine of ten, but about one magnetic run in fifty ended in another state."}, "notes": ["A learned potential took the relaxation's first steps, and DFT finished it. No distortion of lower symmetry was looked for, except any that an order of spins or orbitals brings, so the crystal may be unstable against one.", "The values with spin–orbit coupling rest on a further run, with no atom moved and the spins started along c. All the others leave it out.", "The hull is built from a list of measured and predicted phases of these elements, in the same method. Most of those were relaxed by a learned potential and then loosely by DFT, which in a few left the potential's cell as it was.", "In our tests the cohesive energies of 22 transition metals missed by 0.4 eV per atom on average, and a compound carries its elements' errors in proportion.", "The states at the Fermi level are averaged over about 0.1 eV.", "A label such as Fe1 counts that element's sites, in the structure's order.", "r²SCAN puts the magnetic metals Cr, Fe and Co too low in energy beside many of their compounds, so one that has been made can seem unstable, most of all where that element is among its competing phases. In our tests, the formation energies of CoSb, Co₂P, Zr₂Co, HfCo₂, FeGe, FeSi and Cr₃Si lay about 0.1 to 0.2 eV per atom above measured ones, but those of Pt's alloys with Cr or Fe (CrPt₃, FePt, FePt₃ and Fe₃Pt) lay about as far below.", "r²SCAN can give a metal moments that are too large, or that the real one lacks, and can choose the wrong order."], "caution": "Some of these results are doubtful; see the notes after them.", "structure": {"cell": {"a": 4.033, "c": 12.096}, "sites": [["Fe", "4c", 0, 0.5, 0], ["Fe", "4e", 0, 0, 0.1191], ["Sb", "4e", 0, 0, 0.3482]], "relaxed_in": "r²SCAN", "before_relaxation": {"source": "a calculated one from the Alexandria database", "space_group": "I4/mmm", "cell": {"a": 3.945, "c": 12.222}, "sites": [["Fe", "4c", 0, 0.5, 0], ["Fe", "4e", 0, 0, 0.123], ["Sb", "4e", 0, 0, 0.3449]]}}, "values": {"formation_energy_eV_per_atom": 0.031, "energy_above_hull_meV_per_atom": 31, "cohesive_energy_eV_per_atom": 3.93, "band_gap_eV": 0.0, "states_at_fermi_level_per_eV_per_atom": 0.43, "unenhanced_sommerfeld_coefficient_mJ_per_K2_per_mol_of_atoms": 1.02, "density_g_per_cm3": 7.88, "volume_Å3_per_atom": 16.39, "magnetic_order": "antiferromagnetic", "kind_of_order_is_decided_in_this_method": false, "net_moment_μB_per_formula_unit": 0.0, "formation_energy_with_spin_orbit_eV_per_atom": 0.034, "band_gap_with_spin_orbit_eV": 0.0, "states_at_fermi_level_with_spin_orbit_per_eV_per_atom": 0.44, "dimensions_of_bonding": 3, "is_polar": false, "nearest_neighbours_Å": {"Fe–Fe": 2.48, "Fe–Sb": 2.73}, "neighbours": {"Fe1": "8 Fe (4 at 2.48 and 4 at 2.85 Å) and 4 Sb at 2.73 Å [distorted cuboctahedron]", "Fe2": "5 Fe (4 at 2.48 and 1 at 2.88 Å) and 5 Sb (1 at 2.77 and 4 at 2.88 Å)", "Sb": "9 Fe (4 at 2.73, 1 at 2.77 and 4 at 2.88 Å)"}, "shortest_distances_of_other_pairs_Å": {"Sb–Sb": 3.67}, "lowest_mixture_of_other_formulas": [{"formula": "Fe", "share_of_atoms": 0.667}, {"formula": "Sb", "share_of_atoms": 0.333}], "energy_above_that_mixture_meV_per_atom": 31}, "notes_on_the_results": {"notes": ["The formation energy is relative to ferromagnetic bcc Fe and rhombohedral Sb.", "Another structure of this formula, one built by analogy with a form of Mn₂Sb, in space group P4/nmm, lies 11 meV per atom above the crystal.", "The magnetic order is undecided, since the lowest states are too close to rank with confidence."]}, "run_times": {"relaxation_and_ground_state": ["The learned potential PET-OMat, first guess at the structure, which DFT may not use (6 atoms): 10 s on 4 vCPUs (AMD EPYC).", "r²SCAN single point, 12 runs: from 6 s (6 atoms, 288 k-points, light settings) to 31 s (12 atoms, 144 k-points, spin-polarised, light settings) on 4 vCPUs (Intel Xeon), summing to 3.6 min.", "r²SCAN single point, 7 runs (spin-polarised): from 10 s (12 atoms, 144 k-points, light settings) to 65 s (24 atoms, 216 k-points) on 16 vCPUs (Intel Xeon), summing to 3.0 min.", "r²SCAN relaxation, 5 runs (spin-polarised): from 15 s (6 atoms, 400 k-points, 7 steps) to 67 s (12 atoms, 225 k-points, 7 steps) on 16 vCPUs (Intel Xeon), summing to 3.3 min.", "r²SCAN single point (12 atoms, 144 k-points, spin-polarised, light settings): 56 s on 4 vCPUs (Intel Xeon).", "r²SCAN single point with band energies (12 atoms, 432 k-points, bands at 115 k-points, spin-polarised): 30 s on 16 vCPUs (Intel Xeon).", "r²SCAN single point with density of states (12 atoms, 147 k-points, 1,176-point k-mesh for the density of states, spin-polarised): 19 s on 16 vCPUs (Intel Xeon).", "r²SCAN+SOC single point with density of states (12 atoms, 147 k-points, 1,176-point k-mesh for the density of states): 1.8 min on 16 vCPUs (Intel Xeon).", "Together these used 2.7 vCPU-hours."]}}